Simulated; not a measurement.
{"material": "amorphous Al₄₅La₃₂Hf₂₃ oxide", "nominal_atomic_percent": {"Al": 17.21, "Hf": 8.8, "La": 12.24, "O": 61.76}, "how_its_cells_were_made": "The learned potential PET-MAD-S 1.6 cooled 6 melts of about 102 atoms (starting temperature 4100 to 4500 K) at 90 to 98 K/ps, with its pressure corrected to DFT's, to 45% of their starting temperature, and then to 300 K in a few ps. VASP, in r²SCAN+rVV10 without spin, then relaxed each glass's atoms and volume at 0 K. Springs kept the hot anions from pairing. So fast a quench leaves more disorder than a real glass has, and the composition may really crystallise or unmix.", "cell": "Number 3 of 6. One cell's values scatter about the glass's.", "atoms_in_the_cell": {"Al": 18, "Hf": 9, "La": 12, "O": 63}, "structure": {"method": "A learned potential's quench, last relaxed in r²SCAN+rVV10 by our DFT code.", "cubic_cell_side_angstrom": 11.127, "positions_angstrom": {"Al": [[8.55, 9.1, 0.44], [1.76, 1.3, 10.67], [3.44, 7.63, 10.61], [10.96, 10.82, 1.01], [6.05, 3.37, 7.31], [4.77, 8.93, 4.85], [0.29, 3.81, 0.78], [1.91, 7.58, 3.82], [10.5, 10.91, 7.07], [4.87, 5.31, 1.17], [3.45, 8.91, 7.88], [6.33, 3.3, 10.45], [8.88, 2.06, 1.34], [2.55, 4.33, 3.08], [2.38, 1.43, 7.65], [3.08, 4.14, 6.14], [10.81, 5.92, 9.49], [1.33, 9.54, 9.39]], "Hf": [[6.1, 8.26, 1.56], [7.15, 6.43, 4.07], [0.24, 7.45, 0.9], [9.28, 8.56, 8.63], [1.14, 6.67, 6.89], [4.4, 2.03, 1.84], [8.87, 5.83, 7.12], [4.61, 1.58, 5.09], [6.68, 11.06, 3.04]], "La": [[10.78, 5.06, 3.95], [0.96, 1.3, 4.38], [9.71, 8.95, 4.38], [8.36, 5.54, 1.01], [3.0, 10.14, 2.25], [8.39, 1.02, 9.53], [6.89, 10.56, 6.68], [2.97, 4.19, 9.56], [10.83, 3.12, 7.49], [5.42, 6.55, 7.38], [8.03, 2.66, 4.66], [4.71, 0.12, 10.23]], "O": [[4.06, 4.09, 2.19], [1.8, 8.37, 7.66], [10.34, 2.84, 4.98], [8.75, 6.76, 5.28], [1.18, 3.63, 2.26], [7.82, 7.78, 2.94], [1.42, 8.34, 2.28], [5.76, 6.37, 2.26], [9.06, 9.58, 6.9], [8.56, 9.8, 10.0], [10.07, 7.37, 10.35], [3.63, 5.99, 0.12], [0.59, 7.36, 4.99], [4.88, 4.46, 8.3], [0.99, 10.82, 10.75], [1.72, 8.16, 10.55], [0.31, 5.44, 0.06], [6.4, 11.08, 8.87], [7.61, 2.47, 0.21], [4.4, 8.76, 0.48], [2.1, 5.96, 3.28], [3.26, 0.85, 6.31], [6.22, 4.86, 0.12], [3.3, 1.27, 3.46], [2.88, 1.61, 9.32], [5.86, 1.94, 3.4], [0.7, 0.02, 2.48], [4.81, 2.6, 11.0], [7.75, 7.26, 7.99], [10.93, 9.86, 8.54], [2.2, 3.22, 7.38], [7.39, 9.95, 1.45], [7.29, 4.59, 6.62], [9.79, 0.86, 0.47], [7.92, 10.42, 4.48], [9.79, 3.57, 1.42], [5.37, 9.23, 3.12], [6.42, 1.8, 6.29], [10.19, 9.21, 1.14], [4.72, 9.02, 6.71], [7.56, 7.64, 0.27], [9.29, 1.13, 7.41], [0.89, 2.81, 10.59], [6.81, 2.82, 8.84], [5.33, 10.81, 4.85], [3.1, 8.74, 4.32], [4.12, 7.66, 8.98], [1.19, 5.47, 8.64], [8.29, 1.33, 2.79], [0.73, 0.99, 7.39], [10.74, 5.15, 6.31], [2.95, 5.86, 6.46], [9.56, 4.78, 8.85], [10.23, 6.55, 2.24], [8.03, 4.71, 3.4], [4.72, 3.52, 5.92], [10.95, 10.64, 5.36], [2.3, 3.6, 4.67], [2.87, 1.09, 0.85], [10.45, 7.07, 7.9], [2.96, 10.19, 8.97], [5.69, 7.33, 5.11], [5.23, 0.25, 1.48]]}}, "density": {"method": "The volume that VASP's r²SCAN+rVV10 gave after the learned potential's quench.", "known_error": "It was 4% from the measured density (root mean square) in 45 oxide glasses and dense films.", "g_per_cm3": 5.75}, "thermal_conductivity": {"method": "Calculated by the harmonic theory of Allen and Feldman, in r²SCAN+rVV10 without spin, by our plane-wave PAW DFT code. That relaxed the cell's atoms again at its volume, to 0.003 eV/Å, and found its force constants by perturbation theory, at 500 eV and Γ. They were interpolated to 4×4×4 wavevectors, with the long-ranged forces of the Born charges. A mode's diffusivity sums its couplings to the others by the heat flux, and we gave that sum's delta function a Gaussian's standard deviation of 1.1 meV, which is four spacings of the lower half of the modes. The modes have Bose–Einstein statistics, and the structure is frozen at every temperature. Anharmonicity, the long free paths of sound waves, any electrons' heat and a film's interfaces are left out.", "known_error": "It usually reads low, and it failed its check on films. For about 55 bulk oxide glasses at room temperature, it gave a median 0.8 of the measured value, and 0.65 to 1.1 for eight in ten. About a quarter of those were measured as diffusivities, which we multiplied by our own heat capacities. For 19 oxide and nitride films the median was 0.8 too, but that range was 0.5 to 1.6, and it predicted the changes between one laboratory's films no better than assuming none. In–Zn and In–Ga–Zn oxides read 0.45 to 0.75, and no oxide of Hf or Zr could be checked. Other temperatures are nearly unchecked, and the cold values can be much lower still, as Si₃N₄'s was at 100 K.", "at_300_k_w_per_m_k": 0.814, "along_x_y_and_z_at_300_k_w_per_m_k": [0.778, 0.825, 0.839], "by_temperature_w_per_m_k": {"100 K": 0.386, "150 K": 0.545, "200 K": 0.665, "250 K": 0.752, "300 K": 0.814, "400 K": 0.893, "500 K": 0.937, "600 K": 0.964}}, "dielectric_response": {"method": "Perturbation theory in r²SCAN+rVV10 by our DFT code, on a shifted 2×2×2 mesh, with the ions' part from the harmonic modes at Γ. One soft mode can dominate that part in a cell.", "known_error": "These weren't themselves checked against measurements. In 356 oxide cells both constants were a median 2% above those of a method in VASP, whose static constant erred by about 25% against measured oxides. That one was 1.6 to 1.8 times too high for five of nine films with much La or Zr, and only 0.4 to 0.6 of the four highest measured constants, those of Nb₂O₅, SrTa₂O₆, LaLuO₃ and a bismuth borate.", "electronic_dielectric_constant": 3.57, "static_dielectric_constant": 18.6, "mean_born_charges_e": {"Al": 2.79, "Hf": 4.59, "La": 4.06, "O": -2.22}}, "run_times": ["r²SCAN+rVV10 relaxation, perturbation theory with a field and Allen–Feldman sums in our DFT code (102 atoms): 597 s on 16 vCPUs (AMD EPYC)."]}